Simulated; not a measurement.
{"property": "capture of carriers at a defect's level", "host": "α-quartz SiO₂", "formula": "SiO2", "space_group": "P3_221", "defect": "C on a site of O next to Hf on a site of Si", "symbol": "C_O–Hf_Si", "level": "(+3/+2)", "method": "Every value is calculated by DFT, and not measured, in our plane-wave PAW DFT code. Each is under its method's name: the screened hybrid HSE06; DD-r²SCAN, which is r²SCAN with a share of 1/ε∞ = 0.417 of unscreened exact exchange; the middle-range hybrid HISS; or plain r²SCAN, whose gap is too narrow. The cell has 144 sites, on r²SCAN's lattice, with one mean-value k-point and smooth cutoffs centred on 510 eV (HSE06 and HISS) and 540 eV (DD-r²SCAN and r²SCAN). Each charge's start came from a search of many sites, shapes and spins in r²SCAN and HSE06, on an earlier build. HSE06 relaxed those starts. To find two states that a downhill path joins, one charge's structure is then given the other charge and relaxed. Each method relaxed both states at those spins, and followed each along the line through the minima, with closed shells kept unpolarised. Lower electronic states were searched for at both minima's structures, and not at the other points. The points take a looser SCF tolerance than the default, which moved a test's energy by under 0.2 meV. Where the carrier leaves its orbital on the defect, the difference of the two curves is extended as a straight line. Levels have Kumagai and Oba's correction (Phys. Rev. B 89, 195205), and count from that method's own band edges. The ions beyond the cell are added, as a second vibration that a point charge displaces, to the relaxation energies, Huang–Rhys factors, light, barriers and cross-sections. Cross-sections follow Alkauskas, Yan and Van de Walle (Phys. Rev. B 90, 075202), on each method's anharmonic curves. All take HSE06's electron–phonon coupling with the bands within 26 meV of the edge, uncorrected for the cell's charge, and a point charge's Sommerfeld factor at HSE06's harmonic mean mass. That analysis is by our own code. There is no spin–orbit coupling, dispersion term, vibrational entropy or narrowing of the gap by vibrations.", "lab_check": {"result": "This kind missed most of the marks that were set before it was compared with measurements. Only its levels passed. The figures are HSE06's, mostly for Si, Ge and GaN, and no gate oxide or silicon nitride was checked.", "levels": "Passed in HSE06 and DD-r²SCAN, and missed in the other two. 55 of 57 were found, and missed by 0.13 eV on average (10% of the gap), and by up to 0.67. DD-r²SCAN's missed by 0.13, HISS's by 0.18 and r²SCAN's by 0.28. Differences within a host missed by 0.14 eV, which is 90% of their mean size, though those over 0.2 eV had the right sign in 93% of pairs. The only three in oxides (Ga₂O₃ and ZnO) were all about 0.4 eV too shallow (34 to 71% of their depth). HSE06's gaps of GaN and AlN are 8% too narrow, and the other hybrids' 5 to 16% too wide. Oxides' gaps may be further off.", "relaxation_energies": "Missed. 20 were too large by 0.17 eV on average (53% of the measured mean), as an offset and not a factor, and the other hybrids' were larger still. In GaN about 0.07 eV of that comes from how the measured ones are defined. Changes within a host were good to 28%, and those over 0.1 eV had the right sign in 96% of pairs. Ten phonon energies were 37% too low, largely as they leave out the ions beyond the cell.", "light": "Missed. All 16 energies were too low, by 0.45 eV on average (17%; DD-r²SCAN's missed by 12% and HISS's by 11%) and by up to 1.3 in ZnO, though changes over 0.2 eV within a host all had the right sign. Ten widths in GaN were within 11% on average, but their order was unreliable.", "cross_sections": "Missed badly. 30 of 44 got a value. The 16 that release under three times their relaxation energy were off by a median factor of 10, and by up to 10⁵. The other 14 were off by a median factor of about 6,000, and by up to 10¹⁰ or more, nearly all too low, as were all 7 at attractive centres.", "barriers": "Missed. The cross-sections' own had a value for only 11, which missed by 0.02 eV on average, or as much as their size. Of the 16 classical barriers on the curves, 8 were under 0.1 eV, and the rest were 0.12 to 2.3 eV. So a high barrier or a small cross-section here doesn't show that the real capture is slow."}, "known_error": "A random sample, of 69 levels of 25 defects, was repeated in HSE06 in a cell about twice as large, at one k-point. In gaps over 2 eV the levels moved by 0.3% of the gap on average, the relaxation energies by 1.5% of their mean and the barriers by 5% of theirs. In narrower gaps those were 1.3%, 7% and 27%, the last mostly in a few cases. Cross-sections typically moved under twofold, but at worst by over 10⁵ (in Ge). By the later, fuller set of those repeats, about one in nine distances between the minima, and one in seven Huang–Rhys factors, moved by 10% or more. Searching 26 crossings in all coordinates changed their barriers by about 20% of their mean, and lowered 5 by over 0.1 eV. In a small cell, VASP's HSE06 repeated 172 sums of the two relaxation energies to 0.3% of their mean in the wider gaps, and to 0.5% in the narrower. In one more it ended in another electronic state, and was 55% higher. A barrier that rests on an extended curve is rough. Searching 61 defects again, with three times the random moves, found a lower state at 7 of their 183 stable charges (4%).", "definitions": "Q is the mass-weighted distance along the straight line from the higher charge's minimum (x = 0) to the lower's (x = 1). A charge's relaxation energy is its energy at the other's structure above its own minimum. Its phonon energy is from the cell's curvature along Q about that minimum, and its Huang–Rhys factor counts the phonons in its relaxation. A barrier on the curves is the least classical energy at which the two states meet, with the carrier at its band's edge. Tunnelling or a crossing off the line can make a real activation energy far lower, and a repulsive centre's field adds to it. Marcus's is (released − λ)²/4λ, for the mean relaxation energy λ, where the two are within twofold. A capture is inverted if it releases more than the final charge's relaxation energy. Light's energies are vertical ones, between the level and that band's edge. They're given where they lie in the gap and both charges keep the carrier on the defect, and don't show that it glows. A width is at half height, for a Gaussian. It takes one vibration along the line for all those in the cell, and so is narrower than they would give wherever soft and stiff ones both take part. A cross-section is for direct capture by many phonons alone, into one final structure, and is the coefficient over √(3kT/m), with the density-of-states mass. It leaves out capture through excited or hydrogen-like states, other vibrations, Auger capture and light, so a real one can be far larger. The carrier is taken to be in its band, though many oxides trap holes by themselves. A host's atom between the sites, with an empty site beside it, has sometimes just swung aside by about 1 Å, with its bonds whole. A small v is a vacancy.", "notes_with_values_in_HSE06_unless_they_name_another_method": ["Some of these results are doubtful; see the notes after them."], "band_gap_eV": {"HSE06": 7.82, "DD-r²SCAN": 10.58, "HISS": 8.97, "r²SCAN": 6.61}, "level_above_valence_band_eV": {"HSE06": 0.66, "DD-r²SCAN": 2.29, "HISS": 1.25, "r²SCAN": -0.07}, "distance_between_the_minima_u½Å": {"HSE06": 3.32, "DD-r²SCAN": 3.67, "HISS": 3.48, "r²SCAN": 3.18}, "longest_move_of_an_atom_Å": {"HSE06": 0.18, "DD-r²SCAN": 0.18, "HISS": 0.18, "r²SCAN": 0.17}, "part_of_each_relaxation_energy_from_ions_beyond_the_cell_eV": 0.33, "states": [{"charge": 3, "net_spin_μB": 1, "structure_in_HSE06": "One C lies 0.92 Å from a 2-fold site of O, with 1 O at 1.19 Å, 1 Si at 2.03 Å and 1 Hf at 2.39 Å. One Hf lies between the sites, with 5 O at 1.87 to 2.44 Å and 1 C at 2.39 Å. A 4-fold site of Si is empty, 1.41 Å from the C and 1.81 Å from the Hf. Those two atoms are 2.39 Å apart.", "relaxation_is_a_rough_one_from_an_extended_curve_in": "r²SCAN", "relaxation_energy_eV": {"HSE06": 1.46, "DD-r²SCAN": 1.65, "HISS": 1.6, "r²SCAN": 1.32}, "phonon_energy_meV": {"HSE06": 29, "DD-r²SCAN": 28, "HISS": 29, "r²SCAN": 29}, "Huang_Rhys_factor": {"HSE06": 41.0, "DD-r²SCAN": 50.0, "HISS": 46.0, "r²SCAN": 37.0}}, {"charge": 2, "net_spin_μB": 0, "structure_in_HSE06": "One C lies 0.81 Å from a 2-fold site of O, with 1 O at 1.26 Å, 1 Si at 1.91 Å and 1 Hf at 2.23 Å. One Hf lies between the sites, with 5 O at 1.87 to 2.56 Å and 1 C at 2.23 Å. A 4-fold site of Si is empty, 1.39 Å from the C and 1.70 Å from the Hf. Those two atoms are 2.23 Å apart.", "relaxation_energy_eV": {"HSE06": 1.61, "DD-r²SCAN": 1.77, "HISS": 1.73, "r²SCAN": 1.51}, "phonon_energy_meV": {"HSE06": 32, "DD-r²SCAN": 31, "HISS": 32, "r²SCAN": 32}, "Huang_Rhys_factor": {"HSE06": 42.0, "DD-r²SCAN": 49.0, "HISS": 46.0, "r²SCAN": 39.0}}], "electron_capture": {"reaction": "C_O–Hf_Si(+3) + e⁻ → C_O–Hf_Si(+2)", "centre": "attractive", "energy_released_eV": {"HSE06": 7.16, "DD-r²SCAN": 8.29, "HISS": 7.72, "r²SCAN": 6.68}, "barrier_rests_on_an_extended_curve_in": "r²SCAN", "barrier_on_the_curves_eV": {"HSE06": "over 2.5", "DD-r²SCAN": "over 2.5", "HISS": "over 2.5", "r²SCAN": "over 2.5"}, "Marcus's_barrier_eV": {"HSE06": "over 2.5", "DD-r²SCAN": "over 2.5", "HISS": "over 2.5", "r²SCAN": "over 2.5"}, "emitted_light_eV": {"HSE06": 5.55, "DD-r²SCAN": 6.52, "HISS": 6.0, "r²SCAN": 5.18}, "its_width_at_0_K_eV": {"HSE06": 0.67, "DD-r²SCAN": 0.68, "HISS": 0.68, "r²SCAN": 0.66}, "absorbed_light_that_frees_the_carrier_eV": {"DD-r²SCAN": 9.94}, "doubts_on_the_cross_section": "In HSE06 the capture releases over three times its relaxation energy, where one vibration gives far too little, and other routes usually take over. An attractive centre often captures much faster through its hydrogen-like states.", "direct_multiphonon_cross_section_at_300_K_cm²": {"HSE06": "under 1e-24", "DD-r²SCAN": "under 1e-24", "HISS": "under 1e-24", "r²SCAN": "under 1e-24"}, "in_HSE06": {"coupling_eV_per_u½Å": 0.017, "coupling_taken_at": "C_O–Hf_Si(+2)", "Sommerfeld_factor_at_300_K": 76.0}}, "hole_capture": {"reaction": "C_O–Hf_Si(+2) + h⁺ → C_O–Hf_Si(+3)", "centre": "repulsive", "energy_released_eV": {"HSE06": 0.66, "DD-r²SCAN": 2.29, "HISS": 1.25, "r²SCAN": -0.07}, "barrier_on_the_curves_eV": {"DD-r²SCAN": 0.07, "HISS": 0.02}, "Marcus's_barrier_eV": {"HSE06": 0.12, "DD-r²SCAN": 0.05, "HISS": 0.03, "r²SCAN": 0.39}, "emitted_light_eV": {"DD-r²SCAN": 0.64}, "absorbed_light_that_frees_the_carrier_eV": {"HSE06": 2.27, "DD-r²SCAN": 4.06, "HISS": 2.98, "r²SCAN": 1.43}, "no_cross_section": "No usable electron–phonon coupling was obtained."}, "agreement_between_methods": {"the_level_lies": {"in the gap's lower half": "HSE06, DD-r²SCAN and HISS", "outside the gap": "r²SCAN"}, "the_lower_barrier_on_the_curves_is": {"the hole's": "HSE06, DD-r²SCAN, HISS and r²SCAN"}, "the_electron's_capture_is": {"inverted": "HSE06, DD-r²SCAN, HISS and r²SCAN"}, "the_hole's_capture_is": {"not inverted": "HSE06, HISS and r²SCAN", "inverted": "DD-r²SCAN"}, "range_of_λ_among_the_hybrids_as_percent_of_its_mean": 11}, "atoms_in_HSE06": {"orbital_that_takes_the_carrier": "By Löwdin's projections at x = 0.5 and one k-point, which can make like atoms differ, it has 46% on C1 (mostly p), 19% on O1 (mostly p), 13% on Hf1 (mostly d) and 6% on Si1 (mostly p), and 0% on the half of the atoms that is furthest from the defect.", "bonds_and_near_distances_that_change_most_Å_from_+3_to_+2": ["C1–Hf1 2.394 → 2.232", "Si2–O1 1.886 → 1.734", "O5–Hf1 2.444 → 2.564", "Si1–C1 2.033 → 1.914", "Hf1–O1 3.125 → 3.008", "O4–Hf1 2.136 → 2.247"], "columns": "atom | place at x = 0, in Å from the defect's middle | move to x = 1, in Å | moments at x = 0 and 1, in μB | Bader charges likewise", "nearest_atoms": ["C1 | 0.35 -1.08 0.23 | -0.13 0.05 -0.01 | 0.44 0.00 | 0.47 -0.07", "Hf1 | -0.90 0.78 -0.61 | 0.06 0.01 0.11 | 0.13 0.00 | 2.68 2.64", "O1 | 1.07 -0.89 1.15 | -0.08 0.01 0.05 | 0.21 0.00 | -1.25 -1.33", "O2 | 0.90 1.08 -1.19 | 0.03 0.03 0.01 | 0.01 0.00 | -1.43 -1.44", "O3 | -0.68 1.58 1.06 | 0.05 0.09 0.07 | 0.00 0.00 | -1.42 -1.44", "Si1 | -0.29 -2.22 -1.33 | 0.07 -0.02 0.13 | 0.08 0.00 | 3.26 3.23", "O4 | -1.47 2.25 -2.05 | 0.00 -0.01 -0.05 | 0.01 0.00 | -1.61 -1.65", "O5 | -1.43 -1.19 -1.96 | 0.03 -0.07 0.02 | 0.00 0.00 | -1.65 -1.65", "Si2 | 2.05 -2.03 2.29 | -0.12 0.06 -0.11 | 0.02 0.00 | 3.32 3.33"]}, "curves_in_HSE06": {"columns": "x | Q in u½Å | the cell's energy in eV above its own minimum, of C_O–Hf_Si(+3) | of C_O–Hf_Si(+2). Brackets mark a point that the curve leaves out, as one charge's electrons are changing their state there or before it, and a dash one that wasn't obtained.", "points": ["-1.55 | -5.15 | 2.592 | 7.239", "-1.13 | -3.76 | 1.395 | 5.301", "-0.74 | -2.44 | 0.597 | 3.643", "-0.35 | -1.17 | 0.138 | 2.280", "0.00 | 0.00 | 0.000 | 1.278", "0.25 | 0.83 | 0.070 | 0.731", "0.50 | 1.66 | 0.282 | 0.331", "0.75 | 2.49 | 0.636 | 0.084", "1.00 | 3.32 | 1.130 | 0.000", "1.32 | 4.40 | 1.955 | 0.146", "1.65 | 5.49 | (2.714) | 0.607", "1.99 | 6.60 | – | 1.406", "2.34 | 7.76 | – | 2.605"]}, "host_crystal": {"primitive_cell_Å": ["4.9192 0.0000 0.0000", "-2.4596 4.2602 0.0000", "0.0000 0.0000 5.4160"], "supercell_matrix": [[-2, 1, 0], [-2, -3, 0], [2, 1, 2]], "nearest_image_Å": 13, "means_over_directions_in_r²SCAN": {"optical_permittivity": 2.4, "static_permittivity": 4.5, "mean_longitudinal_optical_phonon_meV": 124}, "masses_of_one_band_and_valley_in_HSE06": {"electron": {"density_of_states": 0.49, "harmonic_mean": 0.49}, "hole": {"density_of_states": 4.2, "harmonic_mean": 3.0}}}, "notes_on_the_results": {"notes_with_values_in_HSE06_unless_they_name_another_method": ["This C_O–Hf_Si(+3) lies 0.28 eV above the lowest that was found at that charge, and so is metastable. The level between the two charges' lowest states is at 0.94 eV from the valence band's edge.", "In C_O–Hf_Si(+3), Hf has left its site.", "The search for starts, in HSE06 or r²SCAN, met a state well under its own lowest C_O–Hf_Si(+3), at this charge or another, in which the host had rearranged further or another defect had formed. That state wasn't taken as a start.", "In C_O–Hf_Si(+2), Hf has left its site.", "The search for starts, in HSE06 or r²SCAN, met a state well under its own lowest C_O–Hf_Si(+2), at this charge or another, in which the host had rearranged further or another defect had formed. That state wasn't taken as a start.", "In HSE06, DD-r²SCAN, HISS and r²SCAN the charge correction of C_O–Hf_Si(+3) is large or fits poorly, so the level is less sure.", "In r²SCAN the level lies outside the gap, so one of the two charges would give up its carrier to a band.", "A level that involves a strongly relaxed state can depend on the cell. "]}, "run_times": ["HSE06 relaxation and search for lower electronic states in our DFT code, 4 runs (144 atoms): 20 to 30 s each on one H100.", "HSE06 in our DFT code: both charges' relaxations, the points of both curves, and the searches for lower electronic states (144 atoms): 202 s on one H100.", "HSE06 relaxation of the perfect supercell, and band edges in the primitive cell, in our DFT code (144 atoms): 15 s on one H200.", "HSE06 electron–phonon couplings with the band edges in our DFT code (144 atoms): 109 s on one H100.", "DD-r²SCAN in our DFT code: both charges' relaxations, the points of both curves, and the searches for lower electronic states (144 atoms): 266 s on one H100.", "DD-r²SCAN relaxation of the perfect supercell, and band edges in the primitive cell, in our DFT code (144 atoms): 14 s on one H200.", "HISS in our DFT code: both charges' relaxations, the points of both curves, and the searches for lower electronic states (144 atoms): 300 s on one H100.", "HISS relaxation of the perfect supercell, and band edges in the primitive cell, in our DFT code (144 atoms): 24 s on one H200.", "r²SCAN in our DFT code: both charges' relaxations, the points of both curves, and the searches for lower electronic states (144 atoms): 900 s on 32 vCPUs (AMD EPYC 9755).", "r²SCAN relaxation of the perfect supercell, and band edges in the primitive cell, in our DFT code (144 atoms): 10 s on 32 vCPUs (AMD EPYC)."]}